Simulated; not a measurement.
{"what": "The least recoil energy that knocks SiH off a surface, as in sputtering and in the ion step of plasma atomic layer etching", "surface": "Si(111), with one H on each top Si atom, then modified (added H: 2 in the cell, or 1.7 per nm²)", "kick": "It's given to the group SiH, led by its Si, along the outward normal.", "series": "Other records change the material, its ending, the modifier, its coverage, the kicked atoms or the angle.", "method": "Born–Oppenheimer molecular dynamics in plane-wave PAW DFT, with r²SCAN in VASP, a cutoff of 400 eV and no dipole correction. It has a shifted 2×2 mesh, Gaussian smearing of 0.08 eV, whose free energy it follows, and the PAW files H and Si.", "search": "The kicked atoms are given one common velocity, and the rest start still, at 0 K. Velocity Verlet moves them on VASP's forces, with no thermostat and a time step that keeps each move under about 0.1 Å. As bonds stretch, the electrons are solved again from spin-polarised starts, and a lower state is taken. A trial near the threshold then goes back to about where that state became the lower. The energy that it still gains is added to the outward motion of the kicked atoms and their ligands. A trial ends once the leading atom has turned back, or has come clear, with whatever it carries, by 2.5 Å more than the covalent radii's sum and at least 4 Å, or by 0.8 Å less once it's over the whole slab and pulled by under 0.2 eV/Å. One that does neither in 1.6 ps or 700 steps, or that nears the slab's next image, counts as not leaving. One that is clear counts as leaving if it has energy to spare. That is its kinetic energy along the normal, less the binding that remains and the numerical drift of the total energy, of which a hot molecule, or one with atoms that weren't kicked, is charged only its rise's share. The binding comes from the slab and the fragment calculated apart, each neutral and as it stands. Kicks are tried until one that takes it off and one that doesn't lie within 6%. That assumes that a stronger kick never does less, which can fail where the atom runs into others or can take them with it. Where that seemed likely, a weaker kick was tried too.", "limits": "This is one site and one direction, and counts only the first flight. What leaves is taken to be neutral, and the electrons stay in their lowest state that was found. Their total spin is free to change, which a real flight may be too quick for, and would then cost more. There are no vibrations, which would spread the threshold, and no spin–orbit coupling, which would lower it for a heavy open-shell atom. It isn't the ion energy at which sputtering begins, since an ion passes on only part of its energy, and that has to be turned outwards.", "check_against_measurements": "Three thresholds in r²SCAN were checked against electron-beam damage. A threshold's largest part is the energy to free an atom, which was checked by 24 elements' cohesive energies, without zero-point or spin–orbit terms. In r²SCAN those are a mean of 0.36 eV (6%) off, and the differences between elements 0.51 eV (25%), of which 94% have the right sign. The three thresholds meet the marks that were set beforehand, but those differences miss theirs, of 20%, so a comparison between elemental solids is rough. Si's own cohesive energy is 4.67 eV, 0.2% over its sublimation enthalpy at 298 K (CODATA, 1989). Its bonds to other elements weren't checked.", "slab": "H₂₀Si₅₄, over 115 Å². The slab was cut from the bulk crystal, with 3 bilayers and an H-capped back. The lowest bilayer and its H are held. The modified layer is the lowest, in r²SCAN+rVV10 in our DFT code, of those that learned potentials proposed after 3,634 trial structures. A plasma leaves a layer that is less ordered, and often thicker. Its lattice is r²SCAN+rVV10's, from our DFT code. Its free atoms were relaxed in r²SCAN in VASP, to a largest force of 0.02 eV/Å.", "threshold_in_r²SCAN": {"eV": 9.64, "between_eV": [9.38, 9.896], "found": "as the middle of those two kicks, to within 2.7%", "the_Si_leaves_just_above_it_as": "SiH", "ratio_to_the_frozen_removal_energy": 1.33}, "the_kicked_atoms": {"about": "In r²SCAN, before the kick. Bonds are judged by distance, up to 1.25 times the covalent radii's sum, but none is counted between a compound's cations, and only one for an H on a non-metal. Bader's charges scatter by about 0.1 e between like atoms, and divide a bond between the host's own atoms unreliably.", "kicked_mass_Da": 29.1, "depth_of_the_Si_under_the_highest_atom_Å": 1.5, "bonds_to_the_rest_Å": {"Si–Si": [2.38, 2.38, 2.38]}, "bonds_within_the_group_Å": {"Si–H": [1.5]}, "Bader_charges_e": {"the_kicked_Si": 0.61, "the_whole_group": 0.0, "mean_of_the_atoms_that_hold_it": {"Si": 0.63}}, "the_slab's_gap_on_these_k_points_eV": 1.52}, "frozen_removal_energy": {"about": "The energy to take the kicked atoms far away with every atom frozen, theirs and the slab's, as single points on the r²SCAN structure. The slab and the free atoms are each neutral, and each the lowest that a few starting spins led to. The other methods start from r²SCAN's electronic states, and only rVV10 has long-range dispersion. Nothing relaxes, so it's more than a desorption energy.", "eV": {"r²SCAN": 7.24, "r²SCAN+rVV10": 7.39, "PBEsol": 7.14, "RPBE": 6.4, "HSE06": 7.42}, "the_methods": "agree that it costs energy", "spread_eV": 1.02, "spread_%_of_r²SCAN's": 14.1, "moments_in_r²SCAN_μB": {"free SiH": 1, "the slab that is left": 0.0}, "note": "A level of the slab's is partly filled, by the smearing or at only some k-points, so its moment isn't an isolated vacancy's."}, "trials_in_r²SCAN": [{"kick_eV": 9.38, "outcome": "the Si turned back", "after_fs": 126, "steps_calculated": 81, "highest_rise_of_the_group's_centre_Å": 2.92, "gained_by_changes_of_spin_state_eV": 0.04, "drift_of_the_total_energy_%_of_the_kick": 0.0}, {"kick_eV": 9.896, "outcome": "SiH leaves", "after_fs": 114, "steps_calculated": 67, "highest_rise_of_the_group's_centre_Å": 3.76, "kinetic_energy_along_the_normal_eV": 0.33, "binding_that_remains_eV": 0.01, "spare_eV": 0.29, "gained_by_changes_of_spin_state_eV": 0.03, "drift_of_the_total_energy_%_of_the_kick": 0.5}, {"kick_eV": 10.44, "outcome": "SiH leaves", "after_fs": 92, "steps_calculated": 59, "highest_rise_of_the_group's_centre_Å": 3.8, "kinetic_energy_along_the_normal_eV": 0.88, "binding_that_remains_eV": 0.12, "spare_eV": 0.73, "gained_by_changes_of_spin_state_eV": 0.03, "drift_of_the_total_energy_%_of_the_kick": 0.3}], "the_slowest_flight_that_left": {"about": "In r²SCAN, after the kick of 9.896 eV. The rise, the kinetic energy and the pull are along the normal, for the centre of mass of the kicked atoms with any ligands that hung on them, less any that have broken away. Their moment is that within the PAW spheres, which hold only part of it.", "columns": ["fs", "rise_Å", "kinetic_energy_eV", "the_cell's_potential_energy_eV", "pull_back_eV_per_Å", "moment_μB"], "rows": [[6.73, 0.54, 9.09, 0.79, 3.06, 0.0], [13.92, 1.06, 6.9, 2.71, 4.93, 0.0], [22.43, 1.58, 4.3, 4.98, 4.93, 0.0], [33.52, 2.08, 2.09, 7.14, 3.76, 0.0], [47.79, 2.51, 0.99, 7.71, 1.49, 0.33], [70.28, 3.01, 0.61, 8.47, 0.37, 0.28], [97.69, 3.51, 0.4, 8.47, 0.36, 0.26]], "hardest_pull_eV_per_Å": 5.11, "at_a_rise_of_Å": 1.32, "as_SiH_comes_clear": {"angle_from_the_normal_deg": 6, "kinetic_energy_of_its_sideways_motion_eV": 0.0, "kinetic_energy_of_its_rotation_and_vibration_eV": 0.17, "kinetic_energy_of_the_slab_eV": 1.02, "largest_move_of_an_atom_of_the_slab_Å": 0.64}}, "tests_of_the_method": {"The frozen removal energy in r²SCAN on a Γ-centred 3×3 mesh": {"eV": 7.25, "difference_eV": 0.01, "difference_%": 0.1}}, "structure": {"about": "In Å, with atoms counted from 0.", "cell": [[11.531, 0.0, 0.0], [-5.766, 9.986, 0.0], [0.0, 0.0, 24.7]], "symbols": ["Si", "Si", "Si", "Si", "Si", "Si", "Si", "Si", "Si", "Si", "Si", "Si", "Si", "Si", "Si", "Si", "Si", "Si", "H", "H", "H", "H", "H", "H", "H", "H", "H", "Si", "Si", "Si", "Si", "Si", "Si", "Si", "Si", "Si", "Si", "Si", "Si", "Si", "Si", "Si", "Si", "Si", "Si", "Si", "Si", "Si", "Si", "Si", "Si", "Si", "Si", "Si", "Si", "Si", "Si", "Si", "Si", "Si", "Si", "Si", "Si", "H", "H", "H", "H", "H", "H", "H", "H", "H", "H", "H"], "positions": [[1.922, 7.767, 3.496], [5.766, 1.11, 3.496], [3.844, 4.438, 3.496], [5.766, 7.767, 3.496], [9.609, 1.11, 3.496], [7.687, 4.438, 3.496], [-1.922, 7.767, 3.496], [1.922, 1.11, 3.496], [0.0, 4.438, 3.496], [0.0, 6.658, 4.28], [3.844, 0.0, 4.28], [1.922, 3.329, 4.28], [3.844, 6.658, 4.28], [7.687, 0.0, 4.28], [5.766, 3.329, 4.28], [-3.844, 6.658, 4.28], [0.0, 0.0, 4.28], [-1.922, 3.329, 4.28], [1.922, 7.767, 2.0], [5.766, 1.11, 2.0], [3.844, 4.438, 2.0], [5.766, 7.767, 2.0], [9.609, 1.11, 2.0], [7.687, 4.438, 2.0], [-1.922, 7.767, 2.0], [1.922, 1.11, 2.0], [0.0, 4.438, 2.0], [3.843, 6.656, 6.638], [7.684, 0.003, 6.638], [5.764, 3.33, 6.631], [-3.858, 6.667, 6.618], [-5.764, 9.989, 6.637], [-1.922, 3.314, 6.618], [0.013, 6.667, 6.618], [3.843, 0.002, 6.63], [1.922, 3.33, 6.63], [1.915, 5.545, 7.423], [-0.007, 8.874, 7.423], [3.843, 2.22, 7.422], [5.772, 5.546, 7.423], [3.843, 8.878, 7.418], [7.687, 2.228, 7.423], [-1.923, 5.549, 7.32], [-3.838, 8.874, 7.423], [0.0, 2.228, 7.424], [5.788, 5.552, 9.775], [3.843, 8.879, 9.768], [7.7, 2.24, 9.775], [-1.923, 5.55, 11.219], [-3.835, 8.857, 9.775], [-0.015, 2.241, 9.775], [1.897, 5.552, 9.775], [-0.011, 8.857, 9.775], [3.843, 2.221, 9.775], [3.843, 4.451, 10.517], [1.924, 7.77, 10.534], [5.774, 1.106, 10.517], [7.584, 4.382, 10.76], [5.762, 7.77, 10.534], [9.609, 1.109, 10.534], [0.102, 4.381, 10.761], [-1.923, 7.887, 10.76], [1.912, 1.106, 10.517], [3.843, 4.461, 12.01], [1.922, 7.77, 12.028], [7.067, 4.083, 12.132], [5.763, 7.77, 12.027], [9.608, 1.111, 12.028], [0.618, 4.083, 12.133], [-1.922, 8.484, 12.132], [1.903, 1.101, 12.01], [-1.923, 5.55, 8.816], [-1.923, 5.55, 12.715], [5.783, 1.101, 12.01]], "held_atoms": [0, 1, 2, 3, 4, 5, 6, 7, 8, 9, 10, 11, 12, 13, 14, 15, 16, 17, 18, 19, 20, 21, 22, 23, 24, 25, 26], "kicked_atoms": [48, 72], "direction_of_the_kick": [0, 0, 1], "moves_of_over_0.2_Å_by_the_end_of_the_trial_at_9.896_eV": {"Si 37": [-0.06, -0.03, 0.2], "Si 39": [0.06, -0.03, 0.2], "Si 41": [0.0, 0.07, 0.21], "Si 43": [0.05, -0.03, 0.2], "Si 44": [0.0, 0.06, 0.2], "Si 48": [-0.02, -0.03, 3.85], "Si 57": [-0.3, -0.16, 0.36], "Si 60": [0.28, -0.15, 0.26], "Si 61": [0.0, 0.28, 0.4], "H 65": [-0.54, -0.28, 0.21], "H 68": [0.48, -0.28, 0.13], "H 69": [-0.02, 0.52, 0.29], "H 72": [-0.9, 0.56, 1.22]}}, "run_times": ["r²SCAN relaxation in VASP (74 atoms): 307 s on 32 vCPUs (AMD EPYC).", "single point in VASP (r²SCAN), 6 runs (72 to 74 atoms): 64 to 1,296 s each on 32 vCPUs (AMD EPYC, Intel Xeon).", "single points of a free atom or molecule in VASP, in several spin states (r²SCAN), 3 runs (2 atoms): 38 to 65 s each on 16 vCPUs (AMD EPYC, Intel Xeon).", "a leg of a r²SCAN trajectory in VASP, 6 runs (74 atoms): 368 to 4,833 s each on 32 vCPUs (AMD EPYC).", "single points in VASP (r²SCAN, r²SCAN+rVV10, PBEsol, RPBE), 2 runs (72 to 74 atoms): 105 to 127 s each on 32 vCPUs (AMD EPYC).", "single points of a free atom or molecule in VASP, in several spin states (r²SCAN, r²SCAN+rVV10, PBEsol, RPBE) (2 atoms): 91 s on 16 vCPUs (AMD EPYC).", "r²SCAN single point in VASP, with Bader's charges by critic2 (74 atoms): 91 s on 32 vCPUs (AMD EPYC).", "single points in VASP (r²SCAN, HSE06), 2 runs (72 to 74 atoms): 618 to 1,104 s each on 32 vCPUs (AMD EPYC, Intel Xeon).", "single points of a free atom or molecule in VASP, in several spin states (r²SCAN, HSE06) (2 atoms): 50 s on 16 vCPUs (Intel Xeon)."]}